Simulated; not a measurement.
{"formula": "C14H16O4Se", "space_group": "C2/c", "property": "Bader charges", "method": {"name": "r²SCAN+rVV10, with Bader's analysis of the density", "program": "our DFT code", "known_error": "In our tests on over 100 crystals, our DFT code's and VASP's mean charges of an element differed by 0.01 e in the median, and by about 0.3 e at most, in perchlorates, where our DFT code's match a calculation with all the electrons."}, "notes": ["Sites are numbered by element in the order of the structure's list, and are given only where an element's atoms differ by 0.05 e or more.", "A Bader charge is not an oxidation state: in a salt it's usually smaller, and in an alloy it also counts how the atoms share the space.", "Our own script averages the atoms' charges, and gives any maximum of the density on a bond between two like atoms of a non-metal or metalloid to those atoms.", "The remaining notes are on the crystal's structure and ground state.", "In a crystal of molecules, the gap in r²SCAN+rVV10 was typically 35 to 45% narrower than by G₀W₀ in our tests."], "structure": {"cell": {"a": 14.76, "b": 8.5, "c": 10.358, "beta": 112.37}, "sites": [["C", "8f", 0.047, 0.1788, 0.0241], ["C", "8f", 0.0469, 0.255, 0.5612], ["C", "8f", 0.0807, 0.2325, 0.6992], ["C", "8f", 0.1005, 0.3516, 0.4925], ["C", "8f", 0.1676, 0.3101, 0.8041], ["C", "8f", 0.1996, 0.4467, 0.7348], ["C", "8f", 0.2032, 0.3923, 0.5963], ["H", "8f", 0.0576, 0.4581, 0.4489], ["H", "8f", 0.1016, 0.2861, 0.4019], ["H", "8f", 0.1501, 0.3509, 0.892], ["H", "8f", 0.1478, 0.4556, 0.2169], ["H", "8f", 0.2276, 0.2255, 0.8479], ["H", "8f", 0.2372, 0.4806, 0.5525], ["H", "8f", 0.2286, 0.013, 0.1942], ["H", "8f", 0.2498, 0.2878, 0.616], ["O", "8f", 0.0865, 0.0957, 0.9509], ["O", "8f", 0.0853, 0.1917, 0.1509], ["Se", "4e", 0, 0.917, 0.25]], "relaxed_in": "r²SCAN+rVV10", "starting_structure": "a measured one from the Crystallography Open Database"}, "values": {"mean_charges_e": {"C": 0.21, "H": 0.03, "O": -1.18, "Se": 1.23}, "charges_of_unlike_sites_e": {"C1": 1.65, "C2": 0.02, "C3": -0.3, "C4": 0.02, "C5": 0.05, "C6": 0.01, "C7": 0.02, "H1": 0.02, "H2": 0.07, "H3": 0.03, "H4": 0.02, "H5": 0.05, "H6": 0.01, "H7": 0.04, "H8": 0.02, "O1": -1.14, "O2": -1.23}, "mean_basin_volumes_Å3": {"C": 8.4, "H": 6.3, "O": 15.9, "Se": 16.8}}, "ground_state": {"method": "r²SCAN+rVV10", "program": "our DFT code", "energy_above_hull_meV_per_atom": 190, "magnetic_order": "none"}, "run_times": {"this_property": ["Our DFT code, r²SCAN+rVV10 single point with Bader charges (70 atoms, 72 k-points): 37 s on 16 vCPUs (AMD EPYC)."]}}